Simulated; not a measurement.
{"step": "SiBr2I2* → SiBrI2* + Br*", "face": "TaSi₂(10-12)", "about": "Part of a network of reactions for the thermal atomic layer deposition of TaSi2 on itself. The slab was cut from the crystal at rev-vdW-DF2's lattice (a = 4.800, c = 6.586 Å), and is 7.6 Å thick, with its lowest 52% of atoms held and Si outermost. In rev-vdW-DF2 it had the lowest surface energy of 24 endings of 6 low-index faces that aren't polar, each in its smallest cell, at chemical potentials midway between those of the film's equilibria with its two neighbouring solids. In rev-vdW-DF2's tests of this slab with Cl, CO and an adatom, a finer k-mesh than the energies' moved an energy of adsorption by up to 0.009 eV (0.6%), a wider cell (where the site was the same) by 0.01 eV (0.7%), and more held layers by 0.06 eV (3.8%), where the percentages are of those energies' mean size.", "method": "Plane-wave PAW DFT in our DFT code. rev-vdW-DF2 made the structures and vibrations, from starts that learned potentials proposed, and r²SCAN+rVV10, optB88-vdW and RPBE are single points on those structures. optB88-vdW is close kin to rev-vdW-DF2, so their agreement shows little, and RPBE has no dispersion, so it binds large fragments too weakly. A star marks what is adsorbed. Each fragment is alone in its cell on a clean face, where a film that grows is crowded and rough. Energies are electronic, with no zero-point energy unless they say so. The slab is Ta27Si60, with its lowest 45 atoms held, in a cell of 1.53 nm² by 27.5 Å, with a dipole correction. Its k-mesh is 2×2 shifted for structures and 3×3 shifted for energies, which are extrapolated from a Gaussian smearing of 0.2 eV. Each energy had a search for lower electronic states. rev-vdW-DF2's also tested for a magnet, and the other methods have spin only where it found one. Wavenumbers are with the slab held still, so by the reduced mass the stretch of a bond to one of its atoms is too low, by up to about half where that atom is much the lighter. Reactants and products are each at their lowest found, and apart, from runs that aren't among those timed here. For a metal complex that any cycle doses, a whole silane, H2, O2, O3 and N2O, that is only among the forms in which it lands from the gas. Free molecules and solids were relaxed in rev-vdW-DF2 too, in cells and meshes of their own, and each method has one cutoff for them and the slab. Atoms count as bonded within 1.22 times the sum of their covalent radii plus 0.1 Å, and hollows of different stacking aren't told apart.", "search": "The learned potential PET-MAD began 36 scans and 80 guesses with the bonds half made, and refined the lowest, which it also tried at 24 other places. Another learned potential climbed from 32 copies of the lowest tops. DFT tried 2 of the lowest paths, and a lower one may exist. Moves between sites and conformers are taken to be faster than the step. One calculator jumped between all these structures, which is the likely cause of any warning on its trajectory's energy.", "known_errors": ["Against 15 barriers of small molecules on Ru, Rh, Ir and NiAl, derived from measurements (three are those of functionals that match molecular beams, one of them RPBE), the mean absolute error was 0.41 eV (46% of the mean size) in rev-vdW-DF2, 0.50 (55%) in r²SCAN+rVV10, 0.35 (39%) in optB88-vdW and 0.16 (18%) in RPBE. On average rev-vdW-DF2 put the 7 from the gas 0.56 eV (77%) too low, the 5 splittings on the surface 0.29 eV (31%) too low and the 3 recombinations 0.28 eV (22%) too high. In rev-vdW-DF2, 29 differences between them of over 0.2 eV (0.87 on average) were 58% off, and 86% had the right sign. So rev-vdW-DF2 missed our pass mark (0.2 eV and 25%, with differences under 50% off and 85% right in sign). RPBE met it. Trends between faces are barely tested. No measured case had a halogen, a precursor or a large ligand, or was on Mo or a silicide.", "A random 162 steps were searched again on PET-MAD alone, about three times as hard and from another seed. In rev-vdW-DF2 its top was over 0.1 eV lower (about 14% of a typical barrier) in 24, and that much higher in 11. Only 10 of the lower ones were converged saddles that lead to the products, and those were at most 0.5 eV lower.", "As a test of the program alone, VASP made r²SCAN+rVV10 single points on the same structures for 1099 steps of smaller fragments without spin. Its barriers differed from our DFT code's by a mean 0.004 eV (0.6% of their mean size), and by at most 0.03."], "outcome": "On the lowest proposed path DFT couldn't converge this step's saddle, so the barrier is only an estimate, which may be too high or too low. The top is no stationary point: DFT relaxed it with its reacting coordinates held where PET-MAD's path was highest, and with springs on any other bond within the adsorbate that was about to part. Its distances from the slab were held too, as a first relaxation slid away from that point or was otherwise unsound. ", "reaction_energy_eV": {"rev-vdW-DF2": -1.54, "r²SCAN+rVV10": -1.55, "optB88-vdW": -1.45, "RPBE": -1.16, "range": "0.39 eV, 27% of their mean size (0.10 eV without RPBE)", "signs": "agree"}, "in_rev-vdW-DF2": {"apart": {"SiBr2I2*": "I to 1 Si and 1 Ta", "Br*": "Br to 1 Si and 1 Ta", "SiBrI2*": "Si to 1 Ta; I to 1 Si and 1 Ta"}, "at_the_top": {"bonds_to_the_slab_Å": {"Br3–Si(s)": [2.9], "I5–Si(s)": [2.75], "I5–Ta(s)": [2.94]}, "own_bonds_Å": {"Br1–Si2": 2.25, "Si2–Br3": 2.32, "Si2–I4": 2.53, "Si2–I5": 2.86}, "bader_charge_e": -0.42, "bader_charges_e": {"Br1": -0.61, "Si2": 1.38, "Br3": -0.57, "I4": -0.39, "I5": -0.23}, "work_function_eV": {"clean": 4.94, "with_it": 5.05}, "d_band_centre_of_the_bonded_atoms_when_clean_eV": 0.62, "largest_move_of_a_slab_atom_Å": 0.15, "wavenumbers_cm-1": "34i 9 18 21 29 42 54 67 75 84 105 123 295 329 405"}}, "notes": ["SiBr2I2* is taken as it lands from the gas, with no full bond from its Si to the slab. A form with one may be much lower, and may be the one in which it lands on another face.", "Past the top further bonds part, to give 2 Br* + 2 I* + Si*, so the path doesn't end at the equation's products, and any backward rate follows only from detailed balance.", "In RPBE the reactant lies above the free molecule at this structure, so that method's rates here mean little."], "run_times": ["a search for a fragment's poses with the learned potential PET-MAD (92 atoms): 565 s on 16 vCPUs (AMD EPYC).", "a search for a step's saddles with the learned potential PET-MAD (92 atoms): 5,120 s on 16 vCPUs (Intel Xeon).", "rev-vdW-DF2 search for a saddle and its ends in our DFT code, with the learned potential PET-MAD choosing the steps, 2 runs (92 atoms): 482 to 15,018 s each on 16 vCPUs (Intel Xeon).", "rev-vdW-DF2 relaxation of a slab in our DFT code (87 atoms): 36 s on 16 vCPUs (AMD EPYC).", "rev-vdW-DF2 single point on a slab in our DFT code, with a search for lower electronic states, 3 runs (87 to 92 atoms): 43 to 578 s each on 16 vCPUs (AMD EPYC).", "r²SCAN+rVV10 single point on a slab in our DFT code, with a search for lower electronic states, 2 runs (87 to 92 atoms): 309 to 614 s each on 16 vCPUs (AMD EPYC, Intel Xeon).", "optB88-vdW single point on a slab in our DFT code, with a search for lower electronic states, 2 runs (87 to 92 atoms): 106 to 127 s each on 16 vCPUs (AMD EPYC).", "RPBE single point on a slab in our DFT code, with a search for lower electronic states, 2 runs (87 to 92 atoms): 67 to 152 s each on 16 vCPUs (AMD EPYC, Intel Xeon).", "searches for saddles and their ends with a learned potential, and not DFT (92 atoms): 28 s on one shared H100.", "rev-vdW-DF2 relaxation of a held top in our DFT code, with the learned potential PET-MAD choosing the steps (92 atoms): 145 s on 16 vCPUs (AMD EPYC).", "rev-vdW-DF2 force constants of an adsorbate by finite differences in our DFT code (92 atoms): 1,500 s on 16 vCPUs (Intel Xeon)."]}